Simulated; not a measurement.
{"formula": "GdAl3(BO3)4", "space_group": "C2", "property": "magnetic ordering temperature, exchange couplings and magnons", "method": {"name": "r²SCAN fit to collinear orders' energies, with a classical Monte Carlo", "program": "The DFT code and UppASD 6.0.2", "known_error": "Our tests had too few crystals with such spins to give its error."}, "notes": ["These values belong to the calculated collinear order, which may well not be the real one, and another order would have others.", "The couplings are from the energies of collinear orders, with the relaxed crystal held. 14 runs were made, in cells of up to 120 atoms. The k-meshes have 12 to 24 points.", "The model leaves out anisotropy, which can hold a collinear order against a small gain.", "The Curie–Weiss temperature is much rougher than an ordering temperature, and can have the wrong sign where couplings compete.", "A coupling's neighbours are the number of such pairs that an atom of its first site has, on average.", "With the same couplings, quantum spins S would have mean-field and Curie–Weiss temperatures (S + 1)/S times as large as these classical ones.", "The model leaves out the spins' dipolar energy, which matters where they order at a few kelvin.", "An element's sites are numbered as they come in the structure.", "The remaining notes are on the crystal's structure and ground state.", "The gap in r²SCAN is typically 20 to 30% too narrow, by our tests.", "r²SCAN can choose the wrong magnetic order, or give one to a crystal that really has none."], "caution": "The crystal's structure or ground state is in some doubt; see the notes after the results.", "structure": {"cell": {"a": 7.22, "b": 9.321, "c": 16.18, "beta": 90.5}, "sites": [["Gd", "2a", 0, -0.0028, 0], ["Gd", "4c", 0.1702, 0.9265, 0.668], ["Al", "2a", 0, 0.5504, 0], ["Al", "4c", 0.0376, 0.2111, 0.8143], ["Al", "4c", 0.1299, 0.7127, 0.8523], ["Al", "4c", 0.1673, 0.3723, 0.6656], ["Al", "4c", 0.2034, 0.705, 0.4813], ["B", "2b", 0, 0.4279, 0.5], ["B", "2b", 0, 0.9845, 0.5], ["B", "4c", 0.035, 0.6488, 0.3145], ["B", "4c", 0.1301, 0.1486, 0.3524], ["B", "4c", 0.1666, 0.4904, 0.1634], ["B", "4c", 0.1658, 0.9331, 0.1699], ["B", "4c", 0.2026, 0.2746, 0.9814], ["O", "2b", 0, 0.5762, 0.5], ["O", "2b", 0, 0.8363, 0.5], ["O", "4c", 0.008, 0.2252, 0.3031], ["O", "4c", 0.0231, 0.5041, 0.3255], ["O", "4c", 0.0316, 0.8654, 0.1234], ["O", "4c", 0.0379, 0.5654, 0.1177], ["O", "4c", 0.0686, 0.7246, 0.7411], ["O", "4c", 0.0983, 0.2002, 0.9255], ["O", "4c", 0.1248, 0.3535, 0.5492], ["O", "4c", 0.1396, 0.0035, 0.3414], ["O", "4c", 0.1387, 0.053, 0.5423], ["O", "4c", 0.1592, 0.7236, 0.3635], ["O", "4c", 0.1645, 0.3422, 0.1678], ["O", "4c", 0.1683, 0.0815, 0.1659], ["O", "4c", 0.1748, 0.6976, 0.9699], ["O", "4c", 0.192, 0.4192, 0.9936], ["O", "4c", 0.1989, 0.0586, 0.7906], ["O", "4c", 0.2064, 0.3577, 0.784], ["O", "4c", 0.2342, 0.2243, 0.4079]], "relaxed_in": "r²SCAN", "starting_structure": "a measured one from the Crystallography Open Database"}, "values": {"curie_temperature_K": null, "mean_field_temperature_K": null, "curie_weiss_temperature_K": 0.12, "model_keeps_the_order": false, "magnon_bandwidth_meV": null, "mean_spins_with_what_they_induce_μB": {"Gd1": 7.0, "Gd2": 7.0}, "chief_couplings": [{"pair": "Gd1–Gd2", "distance_Å": 5.56, "neighbours": 2, "J_meV": 0.0}, {"pair": "Gd1–Gd1", "distance_Å": 5.9, "neighbours": 4, "J_meV": 0.01}, {"pair": "Gd1–Gd1", "distance_Å": 7.22, "neighbours": 2, "J_meV": -0.01}, {"pair": "Gd2–Gd2", "distance_Å": 5.9, "neighbours": 4, "J_meV": 0.01}, {"pair": "Gd2–Gd2", "distance_Å": 5.95, "neighbours": 1, "J_meV": 0.01}]}, "ground_state": {"method": "r²SCAN", "program": "dft", "energy_above_hull_meV_per_atom": 0, "magnetic_order": "ferromagnetic", "kind_of_order_is_decided_in_this_method": false}, "notes_on_the_results": {"notes": ["They are fitted to E = −Σ J e·e over pairs of unit vectors, so a positive J favours parallel spins. There are 7 couplings, out to 7.2 Å, which take in those of longer bonds. Of the couplings, 1 is too small to tell from none, and taken as none. The fit has no separate term for one bond within that reach, at 7.22 Å, so its coupling is either missing or taken in by others. The fit misses the energies by 0.00 meV per spin, where those energies span 0.05 meV per spin.", "All of one atom's couplings add up to: Gd1 +0.02, Gd2 +0.04 meV.", "Cooled in UppASD, the model ends in another collinear order, 0.01 meV per spin below this order. That gain is 29.1% of the cooled state's energy. In that state the Gd1–Gd2 pairs at 5.56 Å that are parallel in this order have a mean cosine of −1.00.", "In a classical Monte Carlo (UppASD) the cooled state orders at 0.11 K, against 0.17 K in mean field. Since that state isn't the collinear order that was calculated, neither of its temperatures is given as a value.", "The remaining notes are on the crystal's structure and ground state.", "The magnetic order is undecided, since the lowest states are too close to rank with confidence."]}, "run_times": {"this_property": ["r²SCAN single point, 14 runs (spin-polarised): from 22 s (60 atoms, 24 k-points) to 72 s (120 atoms, 12 k-points) on 16 vCPUs (AMD EPYC), summing to 11 min.", "UppASD, classical Heisenberg Monte Carlo temperature scan with the model's ground state (3 spins and 10 couplings per cell, supercells of some thousands of spins): 28 s on 16 vCPUs (AMD EPYC).", "Together these used 3.1 vCPU-hours."]}}